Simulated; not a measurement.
{"formula": "Sb2S3", "space_group": "Pnma", "property": "the optical frequencies, with the atoms that move in each", "method": {"name": "lattice dynamics at Γ, starting from the crystal as relaxed in OFR2", "program": "VASP 6.6.1", "run_in": "OFR2", "as_run": ["VASP calculated the vibrations at Γ from displacements in OFR2, for the relaxed crystal."], "in_general": "The harmonic frequencies at the zone centre of the primitive cell are calculated in the ground state's own method and magnetic order, for a metal or an insulator. They leave out the longitudinal shift, anharmonicity and the rest of the zone, so they can't show that a crystal is stable. Against 15 or more crystals' measurements, r²SCAN's and HSE06's highest frequency was typically 2 or 3% off, more if soft. Our DFT code gives the force constants, or VASP the forces on displaced atoms, from which our own scripts take them. The scripts impose the crystal's symmetry and the acoustic sum rule, and find the modes."}, "notes": ["VASP calculated the vibrations at Γ from displacements in OFR2, for the relaxed crystal."], "values": {"lowest_optical_vibration_at_Γ_in_cm⁻¹": 22, "highest_vibration_at_Γ_without_the_longitudinal_shift_in_cm⁻¹": 335}, "structure": {"cell": {"a": 11.539, "b": 3.828, "c": 11.121}, "sites": [["Sb", "4c", 0.0292, 0.25, 0.1729], ["Sb", "4c", 0.353, 0.25, 0.9659], ["S", "4c", 0.0486, 0.25, 0.624], ["S", "4c", 0.2048, 0.25, 0.3093], ["S", "4c", 0.3751, 0.25, 0.559]], "relaxed_in": "OFR2", "starting_structure": "a measured one from the Crystallography Open Database"}, "notes_on_the_results": {"notes": ["Optical vibrations at Γ in cm⁻¹, each with the element that has the largest share of its kinetic energy: 22 (81% Sb), 31 (74% Sb), 41 (97% Sb), 41 (73% Sb), 42 (97% Sb), 45 (85% Sb), 49 (87% Sb), 50 (91% Sb), 53 (90% Sb), 60 (71% Sb), 60 (89% Sb), 61 (89% Sb), 67 (70% Sb), 72 (82% Sb), 74 (68% Sb), 82 (62% Sb), 87 (79% Sb), 103 (84% Sb), 113 (73% S), 114 (84% Sb), 117 (86% Sb), 123 (82% S), 123 (58% S), 123 (82% Sb), 127 (67% S), 153 (96% S), 156 (94% S), 185 (99% S), 187 (96% S), 189 (97% S), 190 (99% S), 199 (94% S), 202 (94% S), 204 (87% S), 205 (99% S), 205 (86% S), 206 (100% S), 221 (90% S), 224 (90% S), 231 (93% S), 232 (93% S), 244 (83% S), 246 (83% S), 254 (85% S), 254 (86% S), 261 (85% S), 266 (87% S), 278 (84% S), 291 (82% S), 293 (91% S), 298 (86% S), 303 (89% S), 308 (83% S), 308 (85% S), 308 (85% S), 323 (79% S), 335 (79% S). In a polar crystal these are the transverse frequencies.", "Each element's frequency in cm⁻¹, if one of its atoms moved in every primitive cell, all in step, with the other atoms held, as a root mean square over sites and directions: Sb 121 and S 222. That leaves out the forces between an atom and its own copies, the nearest 3.8 Å away, so an atom that moved alone could be far faster. The root mean square of all the frequencies at Γ, with the three acoustic ones as zero, is 188 cm⁻¹."]}, "run_times": {"this_calculation": ["VASP, OFR2 forces in one displaced cell for Γ phonons, 40 runs (20 atoms): from 4.5 min (48 k-points) to 38 min (180 k-points) on 16 vCPUs, summing to 9.0 h."]}}